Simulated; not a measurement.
{"formula": "RbCuRhCl6", "space_group": "C2", "property": "magnetic ground state among collinear orders", "method": {"name": "r²SCAN+U+rVV10 (U = 3 eV on Cu)", "program": "dft", "known_error": "It can choose the wrong order, or give one to a crystal that really has none, and on three antiferromagnets of divalent Cu in our tests, r²SCAN with a U made the strongest coupling 1.3 to 1.9 times the measured one. Its competing phases and elements may have used any of our builds. Put on one zero, their energies agreed within 0.13 meV per atom in nine of ten, but about one magnetic run in fifty ended in another state."}, "notes": ["The moments are spins alone, and a site's is that within a sphere whose radius is about 0.4 of its atom's shortest bond.", "A label such as Cl1 counts that element's sites, in the structure's order.", "In our tests on five chlorides and bromides, the gap in r²SCAN with a U was up to 1.5 eV too narrow.", "Where Cu is beyond divalent, the gap and the moments can be false: r²SCAN with a U gave both to LaCuO₃, whose films are paramagnetic metals (Wang et al., arXiv:2504.07369, 2025).", "With a U, an order of the d orbitals can distort a crystal far more than it really does."], "caution": "Some of these results are doubtful; see the notes after them.", "values": {"magnetic_order": "ferromagnetic", "kind_of_order_is_decided_in_this_method": false, "net_moment_μB_per_formula_unit": 1.0, "magnetisation_T": 0.048, "site_moments_μB": {"Cu": 0.6, "Cl1": 0.07, "Cl3": 0.08}, "list_of_orders": [{"order": "spins opposed in none of the Cu–Cu pairs at 6.08 Å and all at 7.33 Å", "energy_meV_per_magnetic_atom": -0.1}, {"order": "parallel spins", "energy_meV_per_magnetic_atom": 0}, {"order": "spins opposed in all of the Cu–Cu pairs at 6.08 Å and all at 7.33 Å", "energy_meV_per_magnetic_atom": 0.1}, {"order": "spins opposed in all of the Cu–Cu pairs at 6.08 Å and none at 7.33 Å", "energy_meV_per_magnetic_atom": 0.1}]}, "structure": {"cell": {"a": 6.312, "b": 10.403, "c": 7.331, "beta": 91.95}, "sites": [["Rb", "2a", 0, 0, 0], ["Cu", "2b", 0, 0.6846, 0.5], ["Rh", "2b", 0, 0.3512, 0.5], ["Cl", "4c", 0.1324, 0.5201, 0.6859], ["Cl", "4c", 0.1582, 0.2018, 0.6983], ["Cl", "4c", 0.1893, 0.8411, 0.6646]], "relaxed_in": "r²SCAN+U+rVV10 (U = 3 eV on Cu)", "starting_structure": "a calculated one from the Alexandria database"}, "ground_state": {"method": "r²SCAN+U+rVV10", "program": "dft", "energy_above_hull_meV_per_atom": 53}, "notes_on_the_results": {"notes": ["By their coarse meshes of k-points, the list's energies can be several meV off.", "The lowest orders that were compared lie within 1 meV per magnetic atom of each other, so in this method the crystal would order only below about 10 K, if at all, unless other pairs of spins couple more strongly.", "The crystal's relaxation began in space group P312 with 9 atoms in the primitive cell, and didn't keep that symmetry.", "The magnetic order is undecided, since the lowest states are too close to rank with confidence. One of them has opposed spins and no net moment, and the values are for another.", "No state is clearly lower than this one, of those found from seven collinear starts. The list's distances and energies, per Cu, are from rougher runs with fewer k-points, on the structure relaxed from parallel spins. With the full k-points, and relaxed only where that promised a gain, the best other state lies 0.1 meV per Cu lower. That is so slight that parallel spins are shown by convention. In the rougher runs, an opposed order at +0.1 meV per Cu has a gap in r²SCAN+U+rVV10 that is 0.06 eV wider than parallel spins'. The list leaves out further states, from +0.3 up.", "The electrons with a U may settle in several states, and this is the lowest that a search found in this cell. The orbitals with a U have less symmetry than the starting structure, and the atoms were free to follow. A run that starts from free atoms' orbitals, with high parallel spins, ends instead in a metal. That lies 23 meV per atom above the lowest state that a search of the orbitals finds, with both on a starting guess that a learned potential had relaxed and DFT hadn't."]}}